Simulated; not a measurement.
{"film": "amorphous In–Ga–Zn oxide (In:Ga:Zn = 1:3:6)", "defect": "one added H", "method": "Plane-wave PAW DFT in VASP 6.6.1, with the potentials In_d, Ga_d_GW, Zn, O and H, at 450 eV, in a periodic amorphous cell of about 72 metal atoms, made self-consistent at the one k-point (¼, ¼, ¼). Each run begins with a rough one in PBEsol, which in a charged cell gives a BRMIX warning, as it starts from neutral atoms. Every run is a single point at a structure that r²SCAN relaxed in our DFT code, in a cell that a learned potential had quenched. A defect's structure is a minimum from a search about one site. It needn't be the lowest there, nor its charge the stable one. The cell has one defect for about 100 O, and a uniform background cancels any charge. Its O are matched to the perfect film's by the least movement, which also names any vacant site, and a distance from the defect is from the nearest of that site and its H. r²SCAN and LAK are meta-GGAs, and HSE06 is a screened hybrid. A shift is a core electron's binding energy, as XPS sees it, less its element's mean in the perfect cell. An initial-state shift has no hole, and is that of the depth of r²SCAN's 1s level, for the metals too. A shift with the hole comes from the cost in total energy of taking an electron from one atom's O 1s, In 3d, Ga 2p or Zn 2p shell and out of the cell, while the valence electrons relax, without spin, and the atoms and the other core electrons are held. That cost less the 1s level's depth is set against its mean over eight O, or two atoms of that metal, drawn at random from the perfect cell, and the difference is added to the initial-state shift. A defect's cell is aligned with the perfect one on the levels of the half of the atoms that lie furthest from the defect. The atoms described are any hydroxyl's O, the nearest metal to any H on metal and, where electrons are trapped, the nearby metal or pair of metals whose spheres gain most s electrons in r²SCAN. Beside an H, those must also match the metals that hold the electrons in our DFT code. If that leaves no O or no metal, the most changed one is added, which is that within 4 Å whose 1s level the defect moves most, up or down. In, Ga and Zn count as bonded to O within 2.65, 2.35 and 2.5 Å, and to H within 2.45, 2.2 and 2.25, and H to O within 1.3.", "film's_making": "The film is modelled by 8 cubic, periodic and stoichiometric cells of 154 atoms, with no surface and no hydrogen of their own. A learned potential cooled each from a melt, at 10 K/ps from 1,900 to 700 K, at no pressure. r²SCAN relaxed the cells to zero pressure, though a cube keeps a shear stress of about 1 GPa, and aged them: it put a vacancy (neutral, and +2) or a proton at each O, or a hydride beside each metal atom, relaxed, undid that and relaxed again, and kept any form that was over 0.04 eV lower with no O–O or metal–metal bond. A wider search can still find lower ones. A sputtered or ALD film isn't made so, and its structure may differ.", "known_errors": "An initial-state shift can have the wrong sign beside a defect: in our first 450 or so defects, r²SCAN's hole added 0.4 to 1.0 eV at a hydroxyl, and took 0.3 to 1.0 eV from a metal with trapped electrons, 0.2 ± 0.1 from a hydride's metal and 0.1 ± 0.2 from an O beside a vacancy. Beside a charged defect that was alone, with no free carriers, the shifts would be roughly 0.2 eV higher for each positive charge and lower for each negative one, which can be 100% of them, and that isn't added. The few drawn atoms leave the zero of the shifts with a hole unsure by about 0.04 eV, or 8% of a shift of 0.5 eV. In five defects' cells, a cutoff of 600 eV or four k-points moved r²SCAN's shifts by at most 0.01 eV, or 2% of their mean size. Between gases, such shifts were within about 5% of those of PySCF with all electrons, though each metal had only two or three gases. No larger cell was tried, and no second code has repeated a film.", "lab_check": "Against hydroxyls' measured O 1s shifts in eight crystalline hydroxides and oxyhydroxides, r²SCAN's were 14% (0.16 eV) off on average, mostly too small, which passes our bar of 25%. LAK's and HSE06's were 12% off. In amorphous InGaZnO₄, ZnGa₂O₄ and ZnAl₂O₄, seven separations of O 1s from a metal's line, less the same in that metal's own oxide, were 92% (0.23 eV) off in r²SCAN, which misses that bar, though the sources themselves scatter by 0.1 to 0.3 eV. The shifts of metal–metal bonds in GaSe and InSe had the right sign and were 33% too small, but are too few for a test. No shift at a vacancy or a hydride was checked.", "series": "XPS shifts: added H atoms in amorphous In–Ga–Zn oxide (In:Ga:Zn = 1:3:6)", "cell": {"name": "cell 1, site 99", "atoms_with_no_defect": "In7 Ga21 Zn42 O84", "side_Å": 12.53, "film's_density_g/cm³": 5.44}, "charge": "−1", "hydrogen_is": "H on metal", "atoms_within_4_Å_of_the_defect_or_described_below,_by_their_numbers_in_this_cell,_xyz_in_Å": "H 154: 0.00 0.00 0.00; Zn 35: 0.98 1.04 0.91; Zn 65: -1.49 -0.86 0.29; O 91: -2.35 0.80 -0.56; O 77: 1.79 -1.38 1.39; O 150: -0.82 -1.91 1.93; Zn 43: 0.64 -2.72 0.65; O 93: 0.09 2.87 0.49; Ga 26: -1.58 2.48 -0.27; O 149: 0.28 0.79 2.88; O 83: 2.96 1.19 0.62; Zn 55: -0.29 -2.11 -2.52; O 99: -0.29 -3.24 -0.95; O 78: 1.94 1.01 -2.60; Zn 44: -2.34 0.66 -2.55; O 129: -1.86 -1.09 -2.84; Ga 24: 3.40 -0.68 0.89; O 117: -2.93 -2.09 -0.22; In 5: 0.86 -1.30 3.33; Zn 64: 3.46 1.12 -1.39; O 120: 1.61 -1.97 -2.98", "about_this_form": ["This form came from a search for H on metal, which usually isn't the lowest at this charge: in r²SCAN a hydroxyl beside a metal–metal bond is often lower.", "The film doesn't go back once this defect is undone, so its changes include a lasting rearrangement."], "atoms": [{"line": "O 1s of atom 93", "is": "the most changed O within 4 Å", "neighbours_(and_how_many_O_each_metal_has)": "Ga at 1.88 Å (4 O), Zn at 2.03 Å (4 O), Zn at 2.04 Å (4 O), Zn at 2.08 Å (3 O)", "from_the_defect_Å": 2.91, "in_the_perfect_film": "Ga at 1.89 Å (4 O), Zn at 1.95 Å (4 O), Zn at 1.98 Å (4 O), Zn at 2.16 Å (5 O)", "moved_from_there_Å": 0.24, "initial-state_shift_in_r²SCAN_eV": 0.81, "of_which_the_change_from_the_perfect_film_eV": 0.61, "shift_with_the_hole_eV": {"r²SCAN": 0.74, "LAK": 0.75, "HSE06": 0.78}}, {"line": "Zn 2p of atom 35", "is": "the nearest metal to an H on metal", "neighbours": "O at 2.01, 2.08 and 2.11 Å; H at 1.70 Å; nearest metal Ga at 2.97 Å", "from_the_defect_Å": 1.7, "in_the_perfect_film": "O at 1.97, 2.02, 2.11, 2.16 and 2.47 Å; nearest metal Ga at 2.89 Å", "moved_from_there_Å": 0.11, "initial-state_shift_in_r²SCAN_eV": 0.83, "of_which_the_change_from_the_perfect_film_eV": 0.58, "shift_with_the_hole_eV": {"r²SCAN": 0.68, "LAK": 0.68, "HSE06": 0.69}}], "other_atoms_within_4_Å": {"columns": "the atom (and its neighbours), its distance from the defect in Å, its initial-state shift in r²SCAN, and the change in that from the perfect film, in eV", "rows": ["Zn 65 (3 O and 1 H, was 3 O) 1.75 0.91 0.43", "O 91 (GaZn3, was GaZn2) 2.55 0.43 0.55", "O 77 (InGaZn, was InGaZn2) 2.65 -0.22 -0.15", "O 150 (In2Zn2) 2.84 0.03 0.26", "Zn 43 (4 O, was 5 O) 2.87 0.08 0.14", "Ga 26 (4 O) 2.96 0.09 0.10", "O 149 (InGaZn2) 3.00 0.50 0.18", "O 83 (GaZn3) 3.25 0.42 0.05", "Zn 55 (4 O) 3.31 0.00 0.02", "O 99 (Zn4) 3.39 0.07 0.12", "O 78 (GaZn2) 3.40 -0.20 0.06", "Zn 44 (3 O) 3.53 0.66 -0.06", "O 129 (Zn3) 3.56 -0.37 -0.08", "Ga 24 (4 O) 3.58 -0.37 0.01", "O 117 (Zn4) 3.61 -0.21 -0.03", "In 5 (6 O) 3.67 -0.15 0.01", "Zn 64 (5 O) 3.89 -0.12 0.05", "O 120 (GaZn3) 3.92 -0.05 -0.14"]}, "initial-state_shifts_in_r²SCAN_of_the_cell's_84_O": {"mean_change_from_the_perfect_film_of_the_11_within_4_Å_eV": 0.13, "greatest_eV": {"here": 0.81, "at_the_same_sites_in_the_perfect_film": 0.93}, "number_over_+0.8_eV": {"here": 1, "at_the_same_sites_in_the_perfect_film": 2}}, "rough_addition_to_the_shifts_beside_the_defect_if_it_were_alone,_with_no_background_or_free_carriers,_as_a_point_charge_in_the_film's_calculated_static_permittivity_eV": -0.23, "mean_seconds_for_one_hole_on_16_vCPUs,_with_the_last_two_starting_from_r²SCAN's_orbitals": {"the start in PBEsol": 232, "r²SCAN": 314, "LAK": 416, "HSE06": 2464}, "run_times": ["r²SCAN ground state, with core levels and field gradients, in VASP, 2 runs (154 to 155 atoms): 414 to 525 s each on 16 vCPUs (AMD EPYC, Intel Xeon).", "single points with a core hole in r²SCAN, then LAK, then HSE06, in VASP, 2 runs (155 atoms): 3,036 to 3,821 s each on 16 vCPUs (AMD EPYC).", "LAK ground state, with core levels and field gradients, in VASP (155 atoms): 779 s on 16 vCPUs (AMD EPYC).", "HSE06 ground state, with core levels and field gradients, in VASP (155 atoms): 2,825 s on 16 vCPUs (Intel Xeon)."]}